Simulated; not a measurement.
{"formula": "Pb2SbI", "space_group": "R-3m", "property": "electric field gradients and quadrupole couplings", "method": {"name": "r²SCAN+rVV10", "program": "dft", "known_error": "In our tests on 74 crystals, 83 quadrupole couplings of various elements lay typically 10% from the measured ones, and within 25% four times in five, though small ones can be far off."}, "notes": ["The gradients are for atoms at rest. Vzz is the tensor's principal value of largest size. A coupling is the size of eQVzz/h, for the isotope's tabulated quadrupole moment Q (Stone, IAEA, INDC(NDS)-0833, 2021).", "Spin–orbit coupling is left out, which can move the gradients at and beside Pb, Sb and I. In our tests it moved some heavy elements' by next to nothing, and Bi's in Bi₂Se₃ by over half.", "We haven't compared a gradient at Pb with measurement, so the known error doesn't cover it.", "The remaining notes are on the crystal's structure and ground state.", "Without spin–orbit coupling, the gap in r²SCAN+rVV10 of a compound of Pb, Bi or Po can be far wider than the real one, as it is in PbTe and Bi₂Te₃."], "values": {"sites": {"Pb": {"Vzz_1e21_V_per_m2": 9.75, "asymmetry": 0.0}, "Sb": {"Vzz_1e21_V_per_m2": -5.33, "asymmetry": 0.0, "isotope": "121Sb", "quadrupole_coupling_size_MHz": 70.0, "highest_NQR_line_MHz": 21.0}, "I": {"Vzz_1e21_V_per_m2": 8.13, "asymmetry": 0.0, "Vzz_axis": "along c", "isotope": "127I", "quadrupole_coupling_size_MHz": 135, "highest_NQR_line_MHz": 40.6}}}, "structure": {"cell": {"a": 4.601, "c": 23.288}, "sites": [["Pb", "6c", 0, 0, 0.2628], ["Sb", "3a", 0, 0, 0], ["I", "3b", 0, 0, 0.5]], "relaxed_in": "r²SCAN+rVV10", "starting_structure": "a calculated one, made by putting other elements into a structure from the Materials Project or the Crystallography Open Database and relaxing it with the learned potential PET-OMat"}, "ground_state": {"method": "r²SCAN+rVV10", "program": "dft", "energy_above_hull_meV_per_atom": 0, "magnetic_order": "none"}, "notes_on_the_results": {"notes": ["By Löwdin's projections, I's p orbital along the axis of Vzz holds 1.71 electrons, and the two across it 1.77 each on average. These counts move charge from anions to cations, so they compare only between sites with like neighbours, and to about 0.03 electron. In our tests an imbalance of under 0.2 electron followed the gradient poorly.", "The remaining notes are on the crystal's structure and ground state.", "Spin–orbit coupling takes the ground state's density of states at the Fermi level from 0.00 to 0.04 per eV per atom."]}, "run_times": {"this_property": ["r²SCAN+rVV10 single point with electric field gradients, 2 runs (4 atoms): 5 s (2,916 k-points) and 24 s (6,912 k-points) on 16 vCPUs.", "r²SCAN+rVV10 single point (4 atoms, 1,728 k-points): 31 s on 4 vCPUs (Intel Xeon).", "Together these used 9.8 vCPU-minutes."]}}